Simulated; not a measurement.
{"formula": "Na2PtCl6", "space_group": "P2_1/c", "property": "Bader charges", "method": {"name": "r²SCAN, with Bader's analysis of the density", "program": "our DFT code", "known_error": "In our tests on over 100 crystals, our DFT code's and VASP's mean charges of an element differed by 0.01 e in the median, and by about 0.3 e at most, in perchlorates, where our DFT code's match a calculation with all the electrons."}, "notes": ["A Bader charge is not an oxidation state: in a salt it's usually smaller, and in an alloy it also counts how the atoms share the space.", "Our own script averages the atoms' charges, and gives any maximum of the density on a bond between two like atoms of a non-metal or metalloid to those atoms.", "The values leave out spin–orbit coupling.", "The remaining notes are on the crystal's structure and ground state.", "In our tests on compounds of Rh, Ir, Pd, Pt or Au with oxygen or a halogen, the gap in r²SCAN was typically 30 to 50% narrower than HSE06's, which may itself be too wide."], "values": {"mean_charges_e": {"Na": 0.9, "Pt": 1.07, "Cl": -0.48}, "mean_basin_volumes_Å3": {"Na": 9.8, "Pt": 14.3, "Cl": 29.4}}, "structure": {"cell": {"a": 6.531, "b": 6.848, "c": 11.341, "beta": 123.78}, "sites": [["Na", "4e", 0.2894, 0.0877, 0.7598], ["Pt", "2a", 0, 0, 0], ["Cl", "4e", 0.1242, 0.0244, 0.2363], ["Cl", "4e", 0.2291, 0.7132, 0.0525], ["Cl", "4e", 0.3422, 0.1848, 0.0534]], "relaxed_in": "r²SCAN", "starting_structure": "a calculated one from the Alexandria database"}, "ground_state": {"method": "r²SCAN", "program": "our DFT code", "energy_above_hull_meV_per_atom": 0, "magnetic_order": "none"}, "run_times": {"this_property": ["Our DFT code, r²SCAN single point with Bader charges (18 atoms, 96 k-points): 15 s on 16 vCPUs (Intel Xeon)."]}}